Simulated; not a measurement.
{"formula": "CuAlZrS4", "space_group": "Imma", "property": "Seebeck coefficient against doping and temperature", "of": {"carriers": "electrons"}, "method": {"name": "Boltzmann equation at a constant relaxation time, on HSE06's bands with spin–orbit coupling, as our own script fitted them to its levels and r²SCAN's", "program": "The DFT code and BoltzTraP2 26.3.1", "known_error": "In our tests on 16 doped crystals with gaps under 1 eV in r²SCAN, it missed 66 measured coefficients by 20 μV/K in the median, and nine in ten by under 70."}, "notes": ["BoltzTraP2 interpolated the bands from 203 k-points that symmetry leaves distinct, and misses further points near the edges by about 1 meV.", "Each mass is that of one parabolic band with as many electrons and the same conductivity or Seebeck coefficient. Those are of the electrons alone, and count the undoped crystal's own among them.", "The values without an axis are for grains of all orientations side by side.", "While one sign of carrier conducts, the coefficient depends on how the relaxation time changes with energy, and not on its length. The second set of values has scattering in proportion to the density of states, which in doped crystals missed measurements by more, nearly always falling short, and sometimes had the wrong sign.", "Doping only moves the Fermi level in the static crystal's bands, which is crude at 10²¹ per cm³. Phonon drag and polarons are left out, and whether the crystal can be so doped or so heated isn't calculated.", "The remaining notes are on the crystal's structure and ground state.", "r²SCAN puts Cu's and Ag's filled d levels too high, so such a compound's gap is typically 0.6 to 1.1 eV too narrow, and can close."], "caution": "Some of these results are doubtful; see the notes after them.", "structure": {"cell": {"a": 7.148, "b": 7.246, "c": 10.286}, "sites": [["Cu", "4e", 0, 0.25, 0.633], ["Al", "4c", 0.25, 0.25, 0.25], ["Zr", "4a", 0, 0, 0], ["S", "8h", 0, 0.0229, 0.2498], ["S", "8i", 0.2497, 0.25, 0.4929]], "relaxed_in": "r²SCAN", "starting_structure": "a calculated one from the Alexandria database"}, "values": {"net_doping_per_cm3": [1e+18, 1e+19, 1e+20, 1e+21], "seebeck_coefficient_microvolt_per_K": {"300 K": [-354, -171, -57, null], "600 K": [-455, -264, -115, null], "900 K": [-454, -331, -166, null]}, "seebeck_coefficient_with_scattering_by_density_of_states_microvolt_per_K": {"300 K": [-296, -120, -19, null], "600 K": [-387, -196, -46, null], "900 K": [-428, -249, -80, null]}, "seebeck_coefficient_by_axis_microvolt_per_K": {"a": {"300 K": [-354, -171, -56, null], "600 K": [-455, -263, -112, null], "900 K": [-466, -327, -159, null]}, "b": {"300 K": [-356, -173, -63, null], "600 K": [-465, -274, -131, null], "900 K": [-476, -352, -190, null]}, "c": {"300 K": [-349, -165, -46, null], "600 K": [-440, -247, -89, null], "900 K": [-364, -302, -133, null]}}, "conductivity_over_relaxation_time_1e18_per_ohm_m_s": {"300 K": [0.087, 0.84, 6.8, null], "600 K": [0.077, 0.75, 6.4, null], "900 K": [0.078, 0.67, 6.0, null]}, "conductivity_over_relaxation_time_by_axis_1e18_per_ohm_m_s": {"a": {"300 K": [0.14, 1.4, 11, null], "600 K": [0.13, 1.2, 11, null], "900 K": [0.13, 1.1, 9.7, null]}, "b": {"300 K": [0.072, 0.7, 6.1, null], "600 K": [0.067, 0.66, 6.1, null], "900 K": [0.072, 0.63, 6.0, null]}, "c": {"300 K": [0.045, 0.43, 3.0, null], "600 K": [0.037, 0.36, 2.6, null], "900 K": [0.036, 0.29, 2.3, null]}}, "undoped_seebeck_coefficient_microvolt_per_K": {"600 K": -212, "900 K": -125}, "undoped_seebeck_coefficient_with_scattering_by_density_of_states_microvolt_per_K": {"600 K": -684, "900 K": -462}, "undoped_seebeck_coefficient_by_axis_microvolt_per_K": {"a": {"600 K": -321, "900 K": -218}, "b": {"600 K": -239, "900 K": -152}, "c": {"600 K": 90, "900 K": 146}}, "undoped_conductivity_over_relaxation_time_1e18_per_ohm_m_s": {"600 K": 0.0011, "900 K": 0.034}, "undoped_conductivity_over_relaxation_time_by_axis_1e18_per_ohm_m_s": {"a": {"600 K": 0.0016, "900 K": 0.051}, "b": {"600 K": 0.0009, "900 K": 0.031}, "c": {"600 K": 0.00067, "900 K": 0.021}}, "undoped_carriers_of_each_sign_per_cm3": {"600 K": 9100000000000000.0, "900 K": 3.3e+17}, "fermi_level_above_the_conduction_band_bottom_eV": {"300 K": [-0.04, 0.03, 0.19, null], "600 K": [-0.14, -0.01, 0.17, null], "900 K": [-0.26, -0.09, 0.14, null]}, "conductivity_mass_in_electron_masses": {"300 K": [0.32, 0.34, 0.42, null], "600 K": [0.37, 0.37, 0.44, null], "900 K": [0.41, 0.42, 0.47, null]}, "seebeck_mass_in_electron_masses": {"300 K": [0.34, 0.34, 0.41, null], "600 K": [0.37, 0.38, 0.46, null], "900 K": [0.43, 0.44, 0.51, null]}, "highest_power_factor_over_relaxation_time_1e10_W_per_m_K2_s": {"300 K": 3.2, "600 K": 10, "900 K": 20}, "doping_at_that_power_factor_per_cm3": {"300 K": 4e+20, "600 K": 4e+20, "900 K": 4e+20}, "seebeck_coefficient_at_that_power_factor_microvolt_per_K": {"300 K": -41, "600 K": -72, "900 K": -99}, "with_a_coefficient_of_at_least_100_microvolt_per_K": {"highest_power_factor_over_relaxation_time_1e10_W_per_m_K2_s": {"300 K": 2.5, "600 K": 8.9, "900 K": 20}, "doping_at_that_power_factor_per_cm3": {"300 K": 2e+19, "600 K": 1e+20, "900 K": 4e+20}, "seebeck_coefficient_at_that_power_factor_microvolt_per_K": {"300 K": -132, "600 K": -101, "900 K": -100}}, "gap_of_these_bands_eV": 0.86}, "ground_state": {"method": "r²SCAN", "program": "dft", "energy_above_hull_meV_per_atom": 46, "magnetic_order": "none"}, "notes_on_the_results": {"notes": ["The bands are r²SCAN's, corrected by a fit to HSE06's own levels at 36 k-points. Near the edges the fit misses a point that is left out of it by about 7 meV, on average.", "The bands have a gap of 0.86 eV, against a gap of 0.20 eV in r²SCAN with spin–orbit coupling. HSE06 was made self-consistent on a thin k-mesh, which can widen a narrow gap by about 0.05 eV.", "Within 0.3 eV of their bottom, the conduction bands have minima at Γ (one valley).", "The undoped crystal's own electrons and holes change the coefficient by 10 μV/K or more up to 10¹⁸ per cm³ at 900 K, and the second set's often at heavier doping and lower temperature too. Those values hang on the gap, and on giving electrons and holes the same relaxation time.", "The undoped values hang on the gap, and the coefficient above all on the assumption that electrons and holes have the same relaxation time. At 600 K they hold only for a perfect crystal, since a real one's defects can outnumber so few carriers. At 300 K the gap is too wide for the sums to give them.", "A null Seebeck coefficient at one doping is where the Fermi level would lie over 0.5 eV beyond the gap, which wasn't calculated.", "The highest power factor is sought among the dopings of 10¹⁷ to 10²¹ per cm³ that give the coefficient the carriers' own sign, and leave the Fermi level within 0.5 eV of the gap. At 300, 600 and 900 K its coefficient is under 100 μV/K in size, so the carriers' own conduction of heat would leave a poor thermoelectric."]}, "run_times": {"this_property": ["r²SCAN+SOC single point with band energies, 8 runs (14 atoms, 4×4×4 k-mesh): from 7 s (bands at 4 k-points) to 48 s (bands at 30 k-points) on 16 vCPUs, summing to 3.0 min.", "Gaussian-process model of a hybrid's correction to the bands, 3 runs: 1 to 2 s each on 4 vCPUs (AMD EPYC), summing to 5 s.", "HSE06+SOC single point with band energies, 2 runs (14 atoms, 16 k-points, light settings): 58 s (bands at 12 k-points) and 2.8 min (bands at 18 k-points) on 16 vCPUs.", "BoltzTraP2, band interpolation and Boltzmann transport (14 atoms, 9 bands, 203 irreducible k-points): 10 s on 4 vCPUs (AMD EPYC).", "BoltzTraP2, band interpolation and search for valleys (14 atoms, 9 bands, 203 irreducible k-points): 7 s on 4 vCPUs (AMD EPYC).", "Together these used 1.8 vCPU-hours."]}}